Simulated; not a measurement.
{"formula": "V3O5F3", "space_group": "Cc", "property": "relaxed structure and formation energy", "method": {"name": "r²SCAN+U (U = 1 eV on V)", "program": "dft", "known_error": "On oxides and halides with a U in our tests, it missed measured formation enthalpies by 0.03 eV per atom and volumes by 1% on average. Its competing phases and elements may have used any of our builds. Put on one zero, their energies agreed within 0.13 meV per atom in nine of ten, but about one magnetic run in fifty ended in another state."}, "notes": ["A learned potential took the relaxation's first steps, and DFT finished it. No distortion of lower symmetry was looked for, except any that an order of spins or orbitals brings, so the crystal may be unstable against one.", "The hull is built from a list of measured and predicted phases of these elements, in the same method. Most of those were relaxed by a learned potential and then loosely by DFT, which in a few left the potential's cell as it was.", "The energies of the metals with a U, and of O₂, F₂ and Cl₂, each have a shift that is fitted to measured formation enthalpies.", "In our tests on fluorides of Cr and Co, the method favoured the metal's higher valence by about 0.2 eV per metal atom, which bears on the energy above the hull.", "A label such as V1 counts that element's sites, in the structure's order.", "The formation energy is relative to V's fitted energy, O₂'s fitted energy and F₂'s fitted energy.", "In our tests on six oxides and oxyhalides of Ti or V with one d electron, the gap in r²SCAN with a U was 0.1 to 0.7 eV too narrow in three, but about 0.8 too wide in the three whose measured gaps are only 0.1 to 0.2 eV.", "r²SCAN+U can choose the wrong magnetic order, or give one to a crystal that really has none.", "A U can give moments to a compound with one d electron that really has none, as it does the metal SrVO₃, and VO₂, whose ions really pair."], "caution": "Some of these results are doubtful; see the notes after them.", "structure": {"cell": {"a": 8.929, "b": 11.259, "c": 4.896, "beta": 90.89}, "sites": [["V", "4a", 0, 0.0711, 0], ["V", "4a", 0.0096, 0.4044, 0.5169], ["V", "4a", 0.2591, 0.1656, 0.5048], ["O", "4a", 0.1326, 0.0645, 0.6372], ["O", "4a", 0.1361, 0.3035, 0.6058], ["O", "4a", 0.3872, 0.1706, 0.8126], ["O", "4a", 0.3974, 0.073, 0.3171], ["O", "4a", 0.4019, 0.4527, 0.7761], ["F", "4a", 0.1177, 0.46, 0.2017], ["F", "4a", 0.1458, 0.1793, 0.151], ["F", "4a", 0.3854, 0.3032, 0.35]], "relaxed_in": "r²SCAN+U (U = 1 eV on V)", "before_relaxation": {"source": "a calculated one from the Materials Project", "space_group": "Cc", "cell": {"a": 9.142, "b": 11.414, "c": 5.001, "beta": 90.42}, "sites": [["V", "4a", 0, 0.0687, 0], ["V", "4a", 0.001, 0.4061, 0.5135], ["V", "4a", 0.2545, 0.1689, 0.5025], ["O", "4a", 0.127, 0.0657, 0.6449], ["O", "4a", 0.1288, 0.3052, 0.6033], ["O", "4a", 0.3782, 0.1706, 0.8177], ["O", "4a", 0.3921, 0.0728, 0.3217], ["O", "4a", 0.3998, 0.4528, 0.7812], ["F", "4a", 0.1083, 0.4587, 0.197], ["F", "4a", 0.1428, 0.1794, 0.1572], ["F", "4a", 0.3819, 0.3029, 0.3598]]}}, "values": {"formation_energy_eV_per_atom": -2.578, "energy_above_hull_meV_per_atom": 60, "band_gap_eV": 0.64, "gap_is_direct": false, "least_direct_gap_eV": 0.67, "density_g_per_cm3": 3.91, "volume_Å3_per_atom": 11.19, "magnetic_order": "ferromagnetic", "kind_of_order_is_decided_in_this_method": false, "net_moment_μB_per_formula_unit": 2.0, "dimensions_of_bonding": 3, "is_polar": true, "nearest_neighbours_Å": {"V–O": 1.64, "V–F": 1.89}, "neighbours": {"V1": "4 O (1 at 1.64 and 3 at 1.93 to 2.15 Å) and 2 F at 1.89 and 1.92 Å [VO₄F₂ octahedron, uneven bonds, angles 76 to 99°]", "V2": "4 O (3 at 1.65 to 1.81 and 1 at 2.35 Å) and 2 F at 1.94 and 2.01 Å [VO₄F₂ octahedron, uneven bonds, angles 68 to 105°]", "V3": "4 O at 1.74 to 1.97 Å and 2 F at 2.00 and 2.07 Å [VO₄F₂ octahedron, uneven bonds, angles 79 to 105°]", "O1": "3 V (1 at 1.74, 1 at 2.04 and 1 at 2.15 Å)", "O2": "2 V at 1.65 and 1.97 Å (149° apart)", "O3": "2 V at 1.70 and 1.88 Å (147° apart)", "O4": "3 V (1 at 1.81, 1 at 1.87 and 1 at 2.35 Å, the nearest two 134° apart)", "O5": "2 V at 1.64 and 1.93 Å (110° apart)", "F1, F2 and F3": "2 V at 1.89 to 2.07 Å (111 to 136° apart)"}, "shortest_distances_of_other_pairs_Å": {"V–V": 2.92}, "lowest_mixture_of_other_formulas": [{"formula": "VOF2", "space_group": "Cc", "share_of_atoms": 0.545, "formation_energy_eV_per_atom": -2.88, "structure_is_from": "our own calculations"}, {"formula": "V3O7", "space_group": "C2/c", "share_of_atoms": 0.455, "formation_energy_eV_per_atom": -2.347, "structure_is_from": "the Materials Project"}], "energy_above_that_mixture_meV_per_atom": 60}, "notes_on_the_results": {"notes": ["Through their 4 O and 2 F, V1 and V2 each share edges with 2 V, and corners with 4 V (V–F/O–V 122 to 149°). Through its 4 O and 2 F, V3 shares corners with 8 V (V–O/F–V 122 to 149°).", "Another structure of this formula, one from Alexandria in space group Cc too but with its atoms arranged differently, lies 13 meV per atom below the crystal. That structure has a formation energy of −2.590 eV per atom and 11.4 Å³ per atom, and is listed with 22 atoms in its primitive cell. On its own mesh of k-points, that structure's gap is 0.8 eV in r²SCAN+U (a full calculation may find another magnetic order, and a gap that differs by about 1 eV).", "The magnetic order is undecided, since the lowest states are too close to rank with confidence.", "The gap depends on the order: in r²SCAN+U and on the same k-points, another state, with opposed spins and no net moment, has a gap that is 0.15 eV wider.", "Occupations of the d shells' natural orbitals, out of 1 for each spin, with U = 1 eV on V: V1, majority 0.94, 0.37, 0.35, 0.24, 0.23 and minority 0.32, 0.23, 0.20, 0.18, 0.10; V2, majority 0.40, 0.34, 0.32, 0.30, 0.28 and minority 0.35, 0.33, 0.29, 0.27, 0.23; V3, majority 0.93, 0.33, 0.31, 0.27, 0.21 and minority 0.29, 0.26, 0.20, 0.17, 0.12.", "The electrons with a U may settle in several states, and this is the lowest that a search found in this cell.", "The band gap is indirect, from the zone-boundary point k = (0, 1, 0) to Γ. Both edges of the gap belong to the majority spin. The least direct gap within one spin lies at Γ. Here k is in the reciprocal axes of the conventional cell."]}, "run_times": {"relaxation_and_ground_state": ["The learned potential PET-OMat, first guess at the structure, which DFT may not use (22 atoms): 10 s on 4 vCPUs (AMD EPYC).", "r²SCAN+U single point, 5 runs (22 atoms): from 17 s (24 k-points, spin-polarised, light settings) to 50 s (45 k-points, spin-polarised) on 4 vCPUs (AMD EPYC), summing to 2.2 min.", "r²SCAN+U single point, 20 runs (spin-polarised): from 7 s (22 atoms, 80 k-points, light settings) to 88 s (44 atoms, 96 k-points) on 16 vCPUs (AMD EPYC), summing to 11 min.", "r²SCAN+U search for the lowest filling of the orbitals, 2 runs (22 atoms, 12 k-points, spin-polarised, light settings): 23 to 88 s each on 4 vCPUs (AMD EPYC).", "r²SCAN+U relaxation, 2 runs (spin-polarised): 58 s (22 atoms, 80 k-points, 9 steps) and 95 s (44 atoms, 36 k-points, 8 steps) on 16 vCPUs (AMD EPYC).", "r²SCAN+U single point with band energies, 2 runs (22 atoms, 192 k-points, spin-polarised): 38 s (bands at 10 k-points) and 53 s (bands at 161 k-points) on 16 vCPUs (AMD EPYC).", "Together these used 4.4 vCPU-hours."]}}